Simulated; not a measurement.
{"formula": "Y2Si2O7", "space_group": "P2_1/c", "property": "point defect", "of": {"defect": "interstitial O"}, "method": {"name": "HSE06 supercell at one k-point, with the atoms held where r²SCAN left them after a search in PBEsol, and corrected for its size", "program": "VASP 6.6.1, with our DFT code for the band gap and the permittivities, and pydefect 0.10.1 for the correction", "known_error": "This sort of defect wasn't checked systematically, but donors' levels deeper than 0.1 eV were 0.3 eV from measured ones on average, and anion vacancies' 0.5 eV."}, "notes": ["Charges from +2 to −2 were calculated, in a supercell of 88 atoms whose images lie 10.4 Å apart. There, at one mean-value k-point, away from Γ, VASP relaxed 17 defect structures with PBEsol, and then, with r²SCAN, the best at each charge that the defect held. A relaxation stops, often at its first step in the second functional, once it is predicted to gain under 4 meV more in the first or 8 meV in the second, and that gain is counted. One that runs out of steps may have up to 50 meV left. The size correction (after Kumagai and Oba) uses a static permittivity of 8.5 to 10.3 by axis.", "Each charge's spin was chosen in PBEsol, at a k-point that splits degenerate levels, so a higher one may be the true one. Only its likeliest places were calculated, so a lower one may have been missed. Only the nearest neighbours are listed, so longer bonds may be left out.", "The remaining notes are on the crystal's structure and ground state.", "The gap in r²SCAN is typically 20 to 30% too narrow, by our tests."], "caution": "Some of these results are doubtful; see the notes after them.", "structure": {"cell": {"a": 4.701, "b": 10.852, "c": 5.595, "beta": 96.09}, "sites": [["Y", "4e", 0.388, 0.1507, 0.5927], ["Si", "4e", 0.1405, 0.6118, 0.3566], ["O", "2a", 0, 0, 0], ["O", "4e", 0.1178, 0.2019, 0.2512], ["O", "4e", 0.2946, 0.5513, 0.135], ["O", "4e", 0.3771, 0.6823, 0.5399]], "relaxed_in": "r²SCAN", "starting_structure": "a calculated one from the Materials Project"}, "values": {"host_band_gap_eV": 6.73, "stable_charges": [2, 1, 0, -2], "transition_levels": [{"charges": "+2/+1", "above_valence_band_eV": 0.62, "below_conduction_band_eV": 6.1}, {"charges": "+1/0", "above_valence_band_eV": 0.98, "below_conduction_band_eV": 5.74}, {"charges": "0/-2", "above_valence_band_eV": 2.9, "below_conduction_band_eV": 3.82}]}, "ground_state": {"method": "r²SCAN", "program": "our DFT code", "energy_above_hull_meV_per_atom": 0, "magnetic_order": "none"}, "notes_on_the_results": {"notes": ["VASP then ran HSE06 on five of the defect's structures and on the perfect cell, with the atoms held. Those are the states that were stable in r²SCAN or might become so, and the hybrid hasn't tested any other charge. The valence-band top is the perfect cell's highest level, moved by r²SCAN's step from its k-point to the true top, and the gap of 6.7 eV is HSE06's by our DFT code.", "As the Fermi level rises through the gap, the defect's charge goes from +2 to +1, then 0, then −2. (+2/+1) lies 0.62 eV above the valence-band top and 6.10 eV below the conduction-band bottom. (+1/0) lies 0.98 eV above the valence-band top and 5.74 eV below the conduction-band bottom. (0/−2) lies 2.90 eV above the valence-band top and 3.82 eV below the conduction-band bottom. It takes more than one electron at once (negative U), and there the charge −1 lies 0.28 eV higher.", "Counting from the valence-band top, the study from r²SCAN's energies, in the same gap, has (+2/+1) at 0.80 eV; (+1/0) at 0.93 eV; (0/−2) at 2.85 eV.", "At a charge of −2, it has 2 Si at 1.74 to 1.81 Å and 1 Y at 2.29 Å, and one O atom has moved 1.1 Å away from it. At a charge of 0, it has 1 O at 1.51 Å. At a charge of +1, with one unpaired electron and 92% of the atoms' spin on two O, it has 1 O at 1.34 Å, and one Si atom has moved 1.1 Å away from it. At a charge of +2, with two unpaired electrons and 88% of the atoms' spin on two O, it has 1 O at 1.26 Å, and one Si atom has moved 1.3 Å away from it.", "At a charge of +2, HSE06 leaves a force of 1.8 eV/Å, net of any in the perfect cell, on an atom, so that state might gain up to some tenths of an eV by relaxing.", "In the study in r²SCAN, the last hole at a charge of +2 and +1 is bound hardly more deeply, if at all, than one that traps itself in the perfect crystal, which gains 0.80 eV with its self-interaction avoided. So it may belong or pass to the host, and those charges may not be stable. HSE06 often makes so wide a gap too narrow, by a few tenths of an eV or, in the widest, by over 2 eV, so levels may lie further from one edge or both than is given, and one just inside the true gap may be missed.", "Another form of this crystal is 1 meV per atom lower, so this one may be unstable to a distortion that this supercell can't hold."]}, "run_times": {"this_property": ["Our DFT code, r²SCAN single point (22 atoms, 40 k-points): 12 s on 4 vCPUs (Intel Xeon 6975P-C).", "Our DFT code, HSE06 single point with band energies (22 atoms, 20 k-points, bands at 3 k-points): 71 s on 16 vCPUs (AMD EPYC).", "Our DFT code, r²SCAN single point with band energies (22 atoms, 72 k-points, bands at 4 k-points): 15 s on 4 vCPUs (AMD EPYC).", "Our DFT code, r²SCAN DFPT Γ-point phonons, permittivity and Born charges with their ground state (22 atoms, 40 k-points, further k-points of its own for the field's response): 2.4 min on 4 vCPUs (Intel Xeon 6975P-C).", "pydefect, finite-size charge corrections, 20 runs: 2 to 4 s each on 4 vCPUs, summing to 62 s.", "Its runs, timed or not, include those on the perfect crystal, and the semilocal search for the defect's structures."]}}